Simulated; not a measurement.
{"property": "the formation energy of a kink in a step, from a kinked vicinal face", "crystal": "hcp Co", "terrace": "(0001)", "step": "the close-packed steps (A and B in turn)", "kinked_faces": "(-1 3 -2 18)", "series": ["Kinks in the close-packed steps (A and B in turn) on Co(0001), by the kinks' spacing", "Kinks every 2.5 periods in the close-packed steps (A and B in turn) between the (0001) terraces of hcp crystals, by the crystal"], "method": "Plane-wave PAW DFT in VASP 6.6.1, in r²SCAN+rVV10, PBEsol, RPBE and LDA, with the dataset Co (made for PBE), a cutoff of 400 eV and 0.3 eV of first-order Methfessel–Paxton smearing, from which the energies are extrapolated to none. In rVV10, b is 11.95. PBEsol relaxed the atoms, keeping their symmetry, until no force passed 0.009 eV/Å, with rough real-space projectors and at least 9 k-points in the whole zone. Each method's energy is a single point on that structure, stretched to the method's own bulk lattice, on at least 42 k-points in PBEsol and as dense a mesh in the others. Each slab's energy includes a small correction for the truncation of its Ewald sum. The runs began ferromagnetic, with collinear spins. There is no spin–orbit, zero-point or thermal term. No reconstruction was tried, though some real faces and edges have one.", "definitions": "At a kink a step moves sideways by one row of atoms. Its energy is that of a vicinal face with regularly kinked steps, less that of its terraces, from flat slabs, and less that of the same length of straight step, from a vicinal face with nearly the same terraces' width and thickness. It includes the kinks' interaction at this spacing. It is the mean for a kink in an A step and one in a B step, which a vicinal face of this crystal can't part. The distance between thermal kinks is an estimate for independent single kinks with no vibrational entropy: a × (1 + exp(ε/kT)/2), where a is the spacing of the edge's atoms and ε is the kink's energy. As it comes from the A and B steps' mean energy, kinks would lie closer than that on the step where they're cheaper, and further apart on the other. Each slab was cut from the bulk crystal with a centre of inversion, so that its two faces are alike, and no atom is held. Lengths are in Å, and atoms are listed from the outermost in. Neighbours are those within 2.92 Å as cut. An atom's move and the mean change in its distances to them are from the slab as cut. Its d centre is the mean energy of its filled d states, relative to the Fermi level. Its moment is that within its PAW sphere.", "kink_energy_meV": {"r²SCAN+rVV10": 160, "PBEsol": 219, "RPBE": 184, "LDA": 231}, "changes_in_PBEsol's_kink_energy_in_numerical_checks": {"slabs about 9.5 Å thick in place of 12.5": "-12 meV (5%)", "a k-mesh about 1.25 times as coarse each way": "-2 meV (1%)"}, "mean_distance_between_thermal_kinks_nm": {"200 °C": {"r²SCAN+rVV10": 6.4, "PBEsol": 26.0, "RPBE": 11.0, "LDA": 36.0}, "400 °C": {"r²SCAN+rVV10": 2.2, "PBEsol": 5.6, "RPBE": 3.2, "LDA": 6.9}}, "straight_step's_energy_at_this_thickness_meV_per_period": {"r²SCAN+rVV10": 453, "PBEsol": 477, "RPBE": 387, "LDA": 506}, "in_PBEsol": {"kinked_slabs": [{"kinks'_spacing_ang": 6.1, "terraces'_mean_width_ang": 7.7, "missing_neighbours_per_kink_beyond_the_straight_step's": 1.0, "fall_in_the_kink's_energy_by_relaxation_meV": 23, "face": "(-1 3 -2 18)", "atoms": {"Co": 114}, "thickness_in_the_terrace's_layers": 6.3, "cell_ang": [[6.492, 0.0, 0.0], [-2.782, 14.991, 0.0], [0.0, 0.0, 24.0]], "upper_face's_atoms_that_lack_neighbours": ["Co at 4.18 3.03 17.85; 6 neighbours; moved by +0.01 -0.05 -0.13; bonds -2.8%; d centre -2.02 eV; 1.87 μB", "Co at 1.39 10.28 17.75; 6 neighbours; moved by +0.00 -0.03 -0.15; bonds -2.8%; d centre -2.02 eV; 1.87 μB", "Co at -0.01 2.27 17.65; 7 neighbours; moved by -0.01 -0.04 -0.12; bonds -2.0%; d centre -2.02 eV; 1.81 μB", "Co at 3.69 9.50 17.58; 7 neighbours; moved by -0.02 -0.05 -0.12; bonds -2.2%; d centre -1.99 eV; 1.79 μB", "Co at 2.33 1.53 17.48; 8 neighbours; moved by +0.01 +0.00 -0.08; bonds -1.3%; d centre -1.99 eV; 1.72 μB", "Co at -0.47 8.77 17.40; 8 neighbours; moved by +0.00 +0.00 -0.08; bonds -1.3%; d centre -2.00 eV; 1.73 μB", "Co at 4.63 0.75 17.28; 9 neighbours; moved by +0.00 -0.01 -0.06; bonds -1.3%; d centre -2.06 eV; 1.68 μB", "Co at 1.85 7.99 17.20; 9 neighbours; moved by -0.01 +0.00 -0.07; bonds -1.3%; d centre -2.06 eV; 1.68 μB", "Co at -2.32 14.97 17.07; 9 neighbours; moved by -0.01 +0.00 -0.06; bonds -1.0%; d centre -2.04 eV; 1.69 μB", "Co at 4.16 7.21 17.01; 9 neighbours; moved by -0.01 -0.01 -0.04; bonds -1.1%; d centre -2.05 eV; 1.69 μB", "Co at 0.00 14.21 16.88; 9 neighbours; moved by +0.00 +0.01 -0.04; bonds -0.9%; d centre -2.04 eV; 1.70 μB", "Co at -0.01 6.45 16.81; 9 neighbours; moved by -0.01 +0.00 -0.03; bonds -0.9%; d centre -2.05 eV; 1.70 μB", "Co at 2.31 13.42 16.69; 9 neighbours; moved by +0.00 +0.00 -0.01; bonds -0.7%; d centre -2.04 eV; 1.71 μB", "Co at 2.32 5.67 16.62; 9 neighbours; moved by +0.00 +0.00 -0.02; bonds -0.8%; d centre -2.05 eV; 1.71 μB", "Co at -1.85 12.66 16.47; 9 neighbours; moved by +0.01 +0.01 -0.02; bonds -0.9%; d centre -2.06 eV; 1.71 μB", "Co at 4.64 4.91 16.46; 10 neighbours; moved by +0.01 +0.01 +0.04; bonds -0.2%; d centre -2.08 eV; 1.64 μB", "Co at 0.45 11.89 16.30; 10 neighbours; moved by -0.02 +0.02 +0.02; bonds -0.4%; d centre -2.10 eV; 1.64 μB", "Co at 0.46 4.13 16.26; 10 neighbours; moved by -0.01 +0.01 +0.05; bonds -0.1%; d centre -2.10 eV; 1.68 μB", "Co at 2.80 11.12 16.10; 11 neighbours; moved by +0.01 +0.02 +0.03; bonds -0.3%; d centre -2.20 eV; 1.61 μB", "Co at 2.75 3.36 16.05; 11 neighbours; moved by -0.04 +0.01 +0.05; bonds -0.2%; d centre -2.24 eV; 1.64 μB", "Co at -1.38 10.35 15.90; 11 neighbours; moved by +0.01 +0.02 +0.05; bonds -0.2%; d centre -2.19 eV; 1.62 μB"]}], "straight_slab": {"terraces'_width_ang": 7.4, "face": "(01-17)", "atoms": {"Co": 44}, "thickness_in_the_terrace's_layers": 6.3, "cell_ang": [[2.454, 0.0, 0.0], [1.227, 15.394, 0.0], [0.0, 0.0, 23.6]], "upper_face's_atoms_that_lack_neighbours": ["Co at 2.45 10.16 17.46; 7 neighbours; moved by +0.00 -0.03 -0.12; bonds -2.1%; d centre -1.98 eV; 1.79 μB", "Co at 1.23 2.13 17.39; 7 neighbours; moved by +0.00 -0.02 -0.10; bonds -1.8%; d centre -2.01 eV; 1.81 μB", "Co at 1.23 8.13 16.98; 9 neighbours; moved by +0.00 +0.00 -0.06; bonds -1.1%; d centre -2.04 eV; 1.69 μB", "Co at 2.45 0.10 16.89; 9 neighbours; moved by +0.00 +0.01 -0.06; bonds -1.1%; d centre -2.04 eV; 1.68 μB", "Co at 2.45 6.09 16.46; 9 neighbours; moved by +0.00 +0.01 -0.03; bonds -0.9%; d centre -2.05 eV; 1.70 μB", "Co at 2.45 13.44 16.38; 9 neighbours; moved by +0.00 +0.01 -0.03; bonds -0.8%; d centre -2.06 eV; 1.72 μB", "Co at 1.23 4.04 16.01; 10 neighbours; moved by +0.00 +0.02 +0.07; bonds +0.0%; d centre -2.10 eV; 1.68 μB", "Co at 1.23 11.41 15.89; 11 neighbours; moved by +0.00 +0.03 +0.03; bonds -0.4%; d centre -2.17 eV; 1.59 μB"]}}, "bulk_lattices_ang": {"r²SCAN+rVV10": {"a": 2.465, "c": 4.004}, "PBEsol": {"a": 2.454, "c": 3.961}, "RPBE": {"a": 2.514, "c": 4.067}, "LDA": {"a": 2.43, "c": 3.918}}, "bulk_moments_muB": {"r²SCAN+rVV10": 1.8, "PBEsol": 1.59, "RPBE": 1.66, "LDA": 1.51}, "run_times": ["r²SCAN+rVV10 fit of a bulk lattice, in VASP (2 atoms): 2,502 s on 16 vCPUs (AMD EPYC).", "PBEsol fit of a bulk lattice, in VASP (2 atoms): 775 s on 16 vCPUs (AMD EPYC).", "RPBE fit of a bulk lattice, in VASP (2 atoms): 839 s on 16 vCPUs (AMD EPYC).", "LDA fit of a bulk lattice, in VASP (2 atoms): 757 s on 16 vCPUs (AMD EPYC).", "PBEsol relaxation of a slab, in VASP, 4 runs (34 to 114 atoms): 1,225 to 3,705 s each on 32 vCPUs (AMD EPYC, Intel Xeon).", "r²SCAN+rVV10 single point of a slab, in VASP, 2 runs (44 to 114 atoms): 8,264 to 55,652 s each on 32 vCPUs (AMD EPYC).", "PBEsol relaxation of a slab, in VASP, 10 runs (4 to 13 atoms): 92 to 973 s each on 16 vCPUs (AMD EPYC).", "r²SCAN+rVV10 single point of a slab, in VASP, 10 runs (4 to 13 atoms): 353 to 4,130 s each on 16 vCPUs (AMD EPYC, Intel Xeon).", "PBEsol relaxation of a slab, in VASP, which ended unfinished, 3 runs (86 to 114 atoms): 7,223 to 7,800 s each on 32 vCPUs (AMD EPYC).", "PBEsol single point of a slab, in VASP, 6 runs (34 to 114 atoms): 1,440 to 32,838 s each on 32 vCPUs (AMD EPYC).", "PBEsol single point of a slab, in VASP, 10 runs (4 to 13 atoms): 109 to 1,658 s each on 16 vCPUs (AMD EPYC).", "RPBE single point of a slab, in VASP, 2 runs (44 to 114 atoms): 4,472 to 74,678 s each on 32 vCPUs (AMD EPYC, Intel Xeon).", "RPBE single point of a slab, in VASP, 10 runs (4 to 13 atoms): 114 to 1,589 s each on 16 vCPUs (AMD EPYC).", "LDA single point of a slab, in VASP, 2 runs (44 to 114 atoms): 9,122 to 28,213 s each on 32 vCPUs (AMD EPYC).", "LDA single point of a slab, in VASP, 10 runs (4 to 13 atoms): 99 to 1,469 s each on 16 vCPUs (AMD EPYC)."]}